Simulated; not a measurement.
{"formula": "CsPSeS2", "space_group": "Immm", "property": "Bader charges", "method": {"name": "r²SCAN+rVV10, with Bader's analysis of the density", "program": "our DFT code", "known_error": "In our tests on over 100 crystals, our DFT code's and VASP's mean charges of an element differed by 0.01 e in the median, and by about 0.3 e at most, in perchlorates, where our DFT code's match a calculation with all the electrons."}, "notes": ["A Bader charge is not an oxidation state: in a salt it's usually smaller, and in an alloy it also counts how the atoms share the space.", "Our own script averages the atoms' charges, and gives any maximum of the density on a bond between two like atoms of a non-metal or metalloid to those atoms.", "The remaining notes are on the crystal's structure and ground state.", "The gap in r²SCAN+rVV10 is typically 20 to 30% too narrow, by our tests."], "values": {"mean_charges_e": {"Cs": 0.82, "P": 1.39, "Se": -0.31, "S": -0.95}, "mean_basin_volumes_Å3": {"Cs": 36.1, "P": 11.9, "Se": 32.1, "S": 35.0}}, "structure": {"cell": {"a": 7.272, "b": 8.601, "c": 9.633}, "sites": [["Cs", "4g", 0, 0.2681, 0], ["P", "4i", 0, 0, 0.3364], ["Se", "4h", 0, 0.1964, 0.5], ["S", "8m", 0.2339, 0, 0.2314]], "relaxed_in": "r²SCAN+rVV10", "starting_structure": "a calculated one, made by putting other elements into a structure from the Materials Project or the Crystallography Open Database and relaxing it with the learned potential PET-OMat"}, "ground_state": {"method": "r²SCAN+rVV10", "program": "our DFT code", "energy_above_hull_meV_per_atom": 5, "magnetic_order": "none"}, "run_times": {"this_property": ["Our DFT code, r²SCAN+rVV10 single point with Bader charges (10 atoms, 5×5×5 k-mesh): 39 s on 4 vCPUs (Intel Xeon)."]}}